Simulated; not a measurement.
{"what": "The passage of one Ti atom through monolayer 1H-MoS₂ with two neighbouring S vacancies in the upper face.", "series": ["Metals through monolayer 1H-MoS₂ with two neighbouring S vacancies in the upper face (the metal changes)", "Ti through openings in monolayer 1H-MoS₂ (the opening changes)"], "method": "Plane-wave PAW DFT in our DFT code, with a smooth cutoff about 450 eV, Gaussian smearing of 0.01 eV, a dipole correction and a search for lower electronic states at each minimum and top. Structures, and every value that names no other method, are from r²SCAN+rVV10 on Γ alone, at its own lattice constant. The values of HSE06+rVV10, rev-vdW-DF2, RPBE are single points at those structures, and not their own minima or saddles. HSE06's rVV10 has our DFT code's own fitted damping. RPBE has no dispersion. Each value under energies includes the change that r²SCAN+rVV10 gave on a Γ-centred 3×3 k-mesh. The periodic cell is neutral, with one guest, and the sheet free-standing, with no substrate, metal film or field. Energies are static, with no zero-point or thermal terms, and with collinear spin and no spin–orbit coupling.", "search": "The learned potential PET-MAD-S 1.6 proposed the structures: it dropped the atom on up to ten spots of each face (or of one, where they're alike) and put it at 16 random places in the sheet, all within 2.3 Å of the defect's middle, and relaxed 14 ways through, of which 2 had their minima relaxed in DFT. The minima and tops given here were then relaxed in r²SCAN+rVV10, with every atom free and the cell fixed, the tops by a climbing elastic band. The atom was also dropped into the widest channel in r²SCAN+rVV10 itself. The path is the lowest over all those hops, which may be joined through copies by symmetry. Hops that looked far lower than the highest weren't climbed. No path was tried on which the atom stays behind in place of one of the sheet's, so a lower route may exist.", "lab_check": "The barriers are unchecked, as we found no measured one for a metal's passage through a known opening. Against related measurements, mostly on supported sheets or bulk crystals, r²SCAN+rVV10 missed two of our marks. Taking a top under the free atom's energy plus 0.3 eV as passable, it gave 4 of 5 reported outcomes (3 of them inferred with DFT's help), but not the only one that was blocked, Au at bilayer silica. For K on graphene it gave a binding 46% (0.46 eV) stronger, and a height just over 7% lower, than those on graphite, against marks of 25% and 7%. It met our marks on 6 bond lengths in graphene's holes (1.2% off on average; 4 are EXAFS fits of N-doped carbon powders) and on adatoms' sites and magnetism (5 of 6 right, but not Co's site).", "known_errors": "The search can miss a lower path or minimum. A second one, with other random starts and twice the effort, moved 5 of 58 random cases' barriers by over 0.1 eV: one down by 0.4 eV (53%), and four up by 8 to 14%. Another learned potential led DFT to a barrier over 0.1 eV lower in 2 of 27 (by 4 to 5%), and to such a deeper minimum in 1 of 28 (by 7% of its binding). Cells about twice as large moved 10 barriers by 0.05 eV on average (1.5% of their mean, but 45% of the smallest), and their binding energies by up to 7%, though the cases that depend most on the k-mesh weren't among them. In 4 cases VASP, on the same structures, differed by up to 0.02 eV in the barrier (at most 8%) and up to 0.13 eV in the binding energy (29% of that one).", "definitions": "A minimum counts if the guest has pulled none of the sheet's atoms from its place and lies within 3.1 Å of the defect's axis, or else only where no other was found. A landing is the lowest such one that an atom dropped from that side relaxed into, which can lie within the sheet, or at which the proposed paths stopped at over 2.1 Å from the middle on that side, if the way from there has the same top. A barrier is the path's top over that landing, so it leaves out the energy to get away again afterwards. The binding energy is the free atom's and the empty sheet's, less that of the deepest minimum that counts, which needn't lie on the path. A height is over the sheet's middle plane, as that lies about the atom. The solid metal is hcp Ti.", "empty_sheet": {"cell": "Mo27S52", "unstrained_lattice_constant_A": 3.172, "faces_are_alike": false, "widest_straight_channel_radius_to_the_nuclei_A": 1.65, "cell_moment_muB": {"r²SCAN+rVV10": 0.0, "HSE06+rVV10": 0.0, "rev-vdW-DF2": 0.0, "RPBE": 0.0}, "highest_filled_and_lowest_empty_level_from_the_upper_vacuum_eV": {"r²SCAN+rVV10": [-6.02, -4.98], "HSE06+rVV10": [-6.29, -4.82]}, "about": "This is the lowest form that was found from starts near the plain cut. One whose atoms have hopped to other sites could be lower.", "largest_move_as_the_opening_relaxed_A": 0.29}, "free_atom_moment_muB": {"r²SCAN+rVV10": 4.0, "HSE06+rVV10": 2.0, "rev-vdW-DF2": 3.47, "RPBE": 3.67}, "outcome": "On the way from below the atom meets a trap, out of which it has to climb about 1.5 eV in r²SCAN+rVV10, more than the barrier from that side.", "energies": {"barrier_from_above_eV": {"r²SCAN+rVV10": 3.15, "HSE06+rVV10": 3.07, "rev-vdW-DF2": 3.06, "RPBE": 3.21}, "barrier_from_below_eV": {"r²SCAN+rVV10": 1.37, "HSE06+rVV10": 1.61, "rev-vdW-DF2": 0.93, "RPBE": 1.21}, "binding_energy_eV": {"r²SCAN+rVV10": 5.46, "HSE06+rVV10": 5.35, "rev-vdW-DF2": 5.69, "RPBE": 5.05}, "top_over_the_free_atom_eV": {"r²SCAN+rVV10": -2.14, "HSE06+rVV10": -2.1, "rev-vdW-DF2": -2.64, "RPBE": -1.75}, "top_over_the_deepest_minimum_eV": {"r²SCAN+rVV10": 3.32, "HSE06+rVV10": 3.25, "rev-vdW-DF2": 3.06, "RPBE": 3.3}, "deepest_minimum_over_the_solid_metal_eV": {"r²SCAN+rVV10": -0.58}, "top_over_the_solid_metal_eV": {"r²SCAN+rVV10": 2.74}, "deepest_minimum_over_an_adatom_on_the_perfect_sheet_eV": {"r²SCAN+rVV10": -3.02, "HSE06+rVV10": -3.13, "rev-vdW-DF2": -2.97, "RPBE": -2.97}, "top_over_an_adatom_on_the_perfect_sheet_eV": {"r²SCAN+rVV10": 0.3, "HSE06+rVV10": 0.12, "rev-vdW-DF2": 0.08, "RPBE": 0.33}}, "agreement": {"barrier_from_above": "The 4 functionals span 0.15 eV (5% of r²SCAN+rVV10's value), and agree on the sign.", "binding_energy": "The 4 functionals span 0.64 eV (12% of r²SCAN+rVV10's value), and agree on the sign.", "top_over_the_free_atom": "The 4 functionals span 0.89 eV (42% of r²SCAN+rVV10's value), and agree on the sign."}, "rates": {"about": "log₁₀ of the passages a second of an atom at the upper landing, by Arrhenius's law with an assumed, and not calculated, attempt frequency of 10¹³ per second. It leaves out getting away on the far side, and the atom's leaving by easier ways.", "at_100_C": {"r²SCAN+rVV10": -29.5, "HSE06+rVV10": -28.5, "rev-vdW-DF2": -28.3, "RPBE": -30.4, "spread_in_decades": 2.0}, "at_400_C": {"r²SCAN+rVV10": -10.6, "HSE06+rVV10": -10.0, "rev-vdW-DF2": -9.9, "RPBE": -11.0, "spread_in_decades": 1.1}}, "landing_from_above": {"height_A": 1.87, "nearest_neighbours_A": {"Mo": [2.55, 2.6, 2.69], "S": [2.7, 2.73]}, "guest_hirshfeld_moment_muB": 0.0, "guest_bader_charge_e": 1.19, "largest_move_of_a_sheet_atom_A": 0.19, "cell_moment_muB": {"r²SCAN+rVV10": 0.0, "HSE06+rVV10": 0.0, "rev-vdW-DF2": 0.0, "RPBE": 0.0}, "highest_filled_and_lowest_empty_level_from_the_upper_vacuum_eV": {"r²SCAN+rVV10": [-5.64, -4.72], "HSE06+rVV10": [-5.98, -4.52]}}, "landing_from_below": {"height_A": -3.05, "nearest_neighbours_A": {"S": [2.37, 2.38, 2.38], "Mo": [3.03]}, "guest_hirshfeld_moment_muB": 1.77, "guest_bader_charge_e": 1.32, "largest_move_of_a_sheet_atom_A": 0.15, "cell_moment_muB": {"r²SCAN+rVV10": 2.0, "HSE06+rVV10": 2.0, "rev-vdW-DF2": 2.0, "RPBE": 2.0}, "highest_filled_and_lowest_empty_level_from_the_upper_vacuum_eV": {"r²SCAN+rVV10": [-5.39, -4.86], "HSE06+rVV10": [-5.78, -4.69]}}, "deepest_minimum": {"height_A": 1.92, "nearest_neighbours_A": {"S": [2.35, 2.49, 2.51], "Mo": [2.54, 2.58, 3.04]}, "guest_hirshfeld_moment_muB": 0.05, "guest_bader_charge_e": 1.35, "sheet_bonds_opened": ["Mo–S from 2.52 to 3.99 Å"], "sheet_bonds_made": ["Mo–S from 3.68 to 2.49 Å"], "largest_move_of_a_sheet_atom_A": 1.46, "cell_moment_muB": {"r²SCAN+rVV10": 0.0, "HSE06+rVV10": 0.0, "rev-vdW-DF2": 0.0, "RPBE": 0.0}, "highest_filled_and_lowest_empty_level_from_the_upper_vacuum_eV": {"r²SCAN+rVV10": [-5.35, -4.68], "HSE06+rVV10": [-5.75, -4.52]}}, "top_of_the_path": {"height_A": 0.33, "nearest_neighbours_A": {"S": [2.33, 2.43, 2.54, 2.56], "Mo": [2.42, 2.46, 2.88, 2.89]}, "guest_hirshfeld_moment_muB": 0.08, "guest_bader_charge_e": 1.36, "sheet_bonds_opened": ["Mo–S from 2.35 to 4.01 Å", "Mo–S from 2.37 to 2.97 Å", "Mo–S from 2.52 to 4.00 Å"], "sheet_bonds_made": ["Mo–S from 3.68 to 2.47 Å", "Mo–S from 3.99 to 2.55 Å"], "largest_move_of_a_sheet_atom_A": 1.68, "cell_moment_muB": {"r²SCAN+rVV10": 0.0, "HSE06+rVV10": 0.0, "rev-vdW-DF2": 0.0, "RPBE": 0.0}, "highest_filled_and_lowest_empty_level_from_the_upper_vacuum_eV": {"r²SCAN+rVV10": [-5.61, -5.27], "HSE06+rVV10": [-5.94, -5.19]}, "energy_of_bending_the_sheet_alone_eV": 5.05}, "path": {"about": "From above to below, in r²SCAN+rVV10, without the finer mesh. Energies count from the landing from above, and the images' include the smearing's entropy.", "steps": [{"minimum_eV": 0.0, "height_A": 1.87, "nearest_neighbours_A": {"Mo": [2.55, 2.6, 2.69], "S": [2.7, 2.73]}}, {"hop": "not climbed, as it looked far lower than the highest"}, {"minimum_eV": -0.18, "height_A": 1.92, "nearest_neighbours_A": {"S": [2.35, 2.49, 2.51], "Mo": [2.54, 2.58, 3.04]}}, {"hop": "climbed", "top_eV": 3.1, "images_height_A": [1.92, 1.93, 1.87, 1.48, 1.06, 0.51, 0.33, -0.03, -0.37], "images_eV": [-0.18, -0.07, -0.07, 1.04, 2.16, 2.59, 3.1, 2.21, 1.61], "images_cell_moment_muB": [0.0, 0.0, 0.0, 0.0, 0.0, 0.0, 0.0, 0.0, 0.0]}, {"minimum_eV": 1.61, "height_A": -0.37, "nearest_neighbours_A": {"S": [2.3, 2.34, 2.36, 2.53, 2.63], "Mo": [2.47, 2.79, 2.9, 3.06]}}, {"hop": "climbed", "top_eV": 2.13, "images_height_A": [-0.37, -0.53, -0.68, -0.78, -0.69], "images_eV": [1.61, 1.79, 2.13, 1.68, 1.55], "images_cell_moment_muB": [0.0, 0.0, 0.0, 0.0, 0.0]}, {"minimum_eV": 1.55, "height_A": -0.69, "nearest_neighbours_A": {"S": [2.27, 2.27, 2.39, 2.5], "Mo": [2.42, 2.88, 2.89, 3.15, 3.26]}}, {"hop": "climbed", "top_eV": 2.84, "images_height_A": [-0.69, -0.82, -1.29, -1.9, -1.91, -1.83, -2.4, -2.65, -2.67], "images_eV": [1.55, 1.72, 1.8, 2.32, 2.64, 2.66, 2.84, 2.03, 1.89], "images_cell_moment_muB": [0.0, 0.0, 0.0, 0.0, 0.0, 0.0, 0.0, 2.0, 2.0]}, {"minimum_eV": 1.89, "height_A": -2.67, "nearest_neighbours_A": {"S": [2.25, 2.25, 2.31], "Mo": [3.12, 3.12, 3.21]}}, {"hop": "climbed", "top_eV": 2.42, "images_height_A": [-2.67, -2.92, -3.1, -3.08, -3.05], "images_eV": [1.89, 2.17, 2.42, 2.02, 1.78], "images_cell_moment_muB": [2.0, 2.0, 2.0, 2.0, 2.0]}, {"minimum_eV": 1.78, "height_A": -3.05, "nearest_neighbours_A": {"S": [2.37, 2.38, 2.38], "Mo": [3.03]}}], "crosses_this_far_from_the_axis_A": 1.2, "higher_paths_tops_eV": [3.38]}, "structures": {"about": "Cartesian positions in Å, from r²SCAN+rVV10, of the guest and of 24 of the sheet's atoms about its way.", "cell": [[14.276, 8.242, 0.0], [-14.276, 8.242, 0.0], [0.0, 0.0, 17.0]], "empty": ["Mo 2.29 -0.49 -0.14", "S 3.82 -1.36 1.50", "S 3.97 -1.36 -1.61", "S -3.85 1.38 1.53", "S -3.96 1.39 -1.58", "Mo -0.72 -0.41 -0.17", "S 0.77 -1.40 -1.71", "Mo -2.32 2.27 -0.09", "S -0.82 1.36 -1.71", "S -2.33 4.05 1.52", "S -2.41 4.12 -1.60", "Mo 0.72 2.22 -0.14", "S 2.13 1.23 1.49", "S 2.38 1.37 -1.64", "Mo -0.80 5.00 -0.04", "S 0.73 3.99 1.50", "S 0.81 4.11 -1.61", "Mo -2.32 -3.16 -0.01", "S -0.73 -4.03 1.53", "S -0.78 -4.13 -1.58", "Mo 0.80 -3.15 -0.09", "Mo -3.89 -0.43 -0.01", "S -2.17 -1.25 1.49", "S -2.34 -1.35 -1.62"], "landing_from_above": ["Ti -0.69 1.15 1.63", "Mo 2.29 -0.51 -0.16", "S 3.82 -1.37 1.49", "S 4.00 -1.37 -1.60", "S -3.79 1.38 1.52", "S -4.00 1.35 -1.60", "Mo -0.72 -0.45 -0.35", "S 0.86 -1.43 -1.81", "Mo -2.33 2.29 -0.17", "S -0.81 1.39 -1.84", "S -2.32 4.04 1.48", "S -2.39 4.19 -1.64", "Mo 0.75 2.22 -0.25", "S 2.00 1.17 1.52", "S 2.45 1.33 -1.66", "Mo -0.81 5.04 -0.07", "S 0.69 3.96 1.45", "S 0.79 4.19 -1.65", "Mo -2.31 -3.14 -0.02", "S -0.71 -4.00 1.51", "S -0.79 -4.13 -1.60", "Mo 0.80 -3.14 -0.14", "Mo -3.90 -0.45 -0.02", "S -2.09 -1.18 1.48", "S -2.44 -1.39 -1.69"], "landing_from_below": ["Ti -0.82 -0.47 -3.13", "Mo 2.34 -0.37 -0.20", "S 3.81 -1.32 1.46", "S 4.00 -1.36 -1.62", "S -3.88 1.37 1.55", "S -4.01 1.38 -1.59", "Mo -0.76 -0.44 -0.10", "S 0.80 -1.38 -1.66", "Mo -2.39 2.25 -0.11", "S -0.80 1.39 -1.66", "S -2.33 4.02 1.51", "S -2.40 4.13 -1.59", "Mo 0.85 2.20 -0.20", "S 2.22 1.28 1.50", "S 2.47 1.43 -1.72", "Mo -0.79 4.99 -0.03", "S 0.77 3.96 1.46", "S 0.82 4.15 -1.62", "Mo -2.34 -3.20 -0.01", "S -0.75 -4.04 1.55", "S -0.80 -4.16 -1.59", "Mo 0.75 -3.18 -0.10", "Mo -3.94 -0.43 -0.01", "S -2.22 -1.28 1.52", "S -2.38 -1.38 -1.59"], "deepest_minimum": ["Ti -0.85 2.05 1.77", "Mo 2.28 -0.43 -0.12", "S 3.83 -1.29 1.49", "S 3.98 -1.37 -1.59", "S -3.79 1.39 1.50", "S -4.03 1.33 -1.64", "Mo -0.68 -0.30 -0.16", "S 0.80 -1.38 -1.66", "Mo -2.39 2.34 -0.22", "S -0.81 1.41 -1.78", "S -2.32 4.07 1.53", "S -2.37 4.24 -1.64", "Mo 0.77 2.21 -0.22", "S 0.89 0.48 1.62", "S 2.45 1.33 -1.66", "Mo -0.77 5.03 -0.03", "S 0.75 3.93 1.54", "S 0.83 4.17 -1.62", "Mo -2.31 -3.17 0.01", "S -0.72 -4.04 1.55", "S -0.79 -4.14 -1.58", "Mo 0.82 -3.21 -0.10", "Mo -3.91 -0.44 -0.02", "S -2.18 -1.24 1.48", "S -2.34 -1.36 -1.59"], "top_of_the_path": ["Ti -1.29 0.49 0.46", "Mo 2.37 -0.44 -0.07", "S 3.88 -1.35 1.50", "S 3.96 -1.35 -1.62", "S -3.85 1.47 1.54", "S -4.06 1.39 -1.64", "Mo -0.10 -1.58 0.87", "S 0.74 -1.45 -1.36", "Mo -2.53 2.50 -0.22", "S -0.84 1.50 -1.59", "S -2.38 4.18 1.47", "S -2.42 4.33 -1.71", "Mo 0.85 2.35 -0.14", "S 0.81 0.57 1.68", "S 2.39 1.37 -1.61", "Mo -0.79 5.06 -0.07", "S 0.79 4.06 1.48", "S 0.80 4.18 -1.66", "Mo -2.39 -3.21 0.10", "S -0.66 -3.96 1.59", "S -0.86 -4.17 -1.62", "Mo 0.96 -3.49 -0.24", "Mo -4.00 -0.39 0.07", "S -2.43 -1.34 1.80", "S -2.17 -1.22 -1.23"]}, "run_times": ["relaxation with r²SCAN+rVV10 in our DFT code (3 atoms): 6 s on 8 vCPUs (AMD EPYC).", "starting structures, relaxed by the learned potential PET-MAD-S 1.6 (79 atoms): 52 s on 4 vCPUs (AMD EPYC).", "r²SCAN+rVV10 relaxations in our DFT code, with searches for lower electronic states, 32 runs (79 to 80 atoms): 93 to 1,087 s each on 16 vCPUs (AMD EPYC, Intel Xeon).", "a search for resting places and paths, by the learned potential PET-MAD-S 1.6 (80 atoms): 1,514 s on 8 vCPUs (AMD EPYC).", "r²SCAN+rVV10 climbing elastic band in our DFT code, with a search for lower electronic states at its top, 7 runs (80 atoms): 605 to 3,076 s each on 16 vCPUs (AMD EPYC).", "single points in our DFT code, with searches for lower electronic states, by r²SCAN+rVV10, rev-vdW-DF2, RPBE, 6 runs (1 to 80 atoms): 432 to 962 s each on 16 vCPUs (AMD EPYC).", "HSE06+rVV10 single point in our DFT code, started from r²SCAN+rVV10's, with searches for lower electronic states, 5 runs (79 to 80 atoms): 31 to 81 s each on one H200.", "single points in our DFT code, with searches for lower electronic states, by r²SCAN+rVV10 (79 atoms): 409 s on 16 vCPUs (AMD EPYC).", "HSE06+rVV10 single point in our DFT code, started from r²SCAN+rVV10's, with searches for lower electronic states (1 atoms): 15 s on one H100.", "r²SCAN+rVV10 single points of the free atom in our DFT code, from 2 starts of its spin, with searches for lower electronic states (1 atoms): 104 s on 8 vCPUs (AMD EPYC).", "rev-vdW-DF2 single points of the free atom in our DFT code, from 2 starts of its spin, with searches for lower electronic states (1 atoms): 72 s on 8 vCPUs (AMD EPYC).", "RPBE single points of the free atom in our DFT code, from 2 starts of its spin, with searches for lower electronic states (1 atoms): 42 s on 8 vCPUs (AMD EPYC).", "HSE06+rVV10 single points of the free atom in our DFT code, from 2 starts of its spin, with searches for lower electronic states (1 atoms): 213 s on 8 vCPUs (AMD EPYC).", "r²SCAN+rVV10 relaxation of the solid metal in our DFT code (2 atoms): 10 s on 8 vCPUs (AMD EPYC)."]}